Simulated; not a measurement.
{"material": "amorphous SiO₂/largely crystalline HfO₂ with an oxide layer of 50% Pb and 50% Ti", "family": "dipole layers between amorphous silica and largely crystalline hafnia", "design": {"dopant": "Ti", "codopant": "Pb", "share": 50}, "added_cations_1e14_per_cm2": {"Pb": 3.63, "Ti": 3.63}, "method": "Learned potentials made this structure. NEP89 quenched the two films, and PET-MAD relaxed them, and then, with every mass set to 25 u, melted the middle of the stack at 5000 K, held it at 3200 K for 4.5 ps, cooled it to 1400 K in 9 ps and then to 100 K, and relaxed it. r²SCAN at 500 eV (PAW, Γ point, dipole correction) then relaxed it for up to 12 steps, towards 0.12 eV/Å. Atoms tagged 0 stayed where the potentials put them, and those tagged 2 moved as one body. The undoped stacks' and crystalline oxides' values were calculated beforehand in the DFT code, with the same PAW files. A threshold shift is the vacuum step of a blank, which is the same stack with a layer of HfO₂, less this stack's.", "check_against_measurements": "This method missed its check: for six elements, differences between mean shifts were 0.32 V off, where 0.25 was allowed and predicting no change gives 0.44. That supports a large change's direction, and not its size. The other quantities are unchecked. No measured shift was compared for Pb. Measured with Ti alone, in other stacks: about +0.25 V for 1 nm of its oxide (Maeng et al., Applied Physics Letters 96, 082905, 2010).", "limits": "There is no silicon channel, gate metal or fixed charge, and the layer was put at the interface by hand. The potentials have no explicit long-range electrostatics. PET-MAD's energies favour large dipoles more than r²SCAN's do, so it probably exaggerates differences between layers. The slab's free faces can set its gap. The melt's height is fixed by an assumed volume for each oxide, which the added thickness mostly repeats.", "note": "This is one small glass. Its step scatters from glass to glass by 0.6 to 1.2 V, depending on the layer, so only the mean of many is a prediction. A state's shares are as the DFT code divides it among the atoms, and another division would give other shares.", "zero_of_the_shifts": "The blank only adds HfO₂ to HfO₂, which should shift nothing, yet its vacuum step lies 0.26 ± 0.05 V from that of the stack with no layer, for an unknown cause. So the zero of these shifts is unsure by about that much, and those from the blank were mostly more negative than the measured ones.", "threshold_shift_of_all_cells_V": {"mean": -0.456, "standard_error": 0.061, "cells": 127, "mean_from_the_stack_with_no_layer": -0.196}, "r2SCAN": {"vacuum_step_hafnia_less_silica_eV": -0.052, "slab_gap_eV": 2.579, "highest_filled_state_shares": {"Si": 0.0, "O": 0.92, "Hf": 0.03, "Pb": 0.04, "Ti": 0.0}, "lowest_empty_state_shares": {"Si": 0.03, "O": 0.35, "Hf": 0.0, "Pb": 0.62, "Ti": 0.0}, "threshold_shift_V": -2.09, "largest_force_left_eV_per_angstrom": 0.12, "dopants": {"Pb": {"effective_coordination_number": 3.51, "oxygen_bond_angstrom": 2.353, "share_of_its_oxygens_on_Si": 0.47, "share_of_its_oxygens_on_Hf": 0.6}, "Ti": {"effective_coordination_number": 4.58, "oxygen_bond_angstrom": 1.901, "share_of_its_oxygens_on_Si": 0.24, "share_of_its_oxygens_on_Hf": 0.76}}, "Si_O_Si_bridges": 41, "oxygens_on_one_Si": 14, "O_O_bonds": 0}, "structure_from_the_learned_potentials": {"cell_angstrom": [10.5, 10.5, 29.0], "elements": "Si Si O O O Si O Si Si O O Si O O Si O O O O O O Si O O Si Si Si Si O O O Si O O O O Si O Si O O O O O Si O O O Si O O Si O Si O O Si O O O Si O Si O O O O O Si O Si O Hf O Hf O O O O O O O O O Hf Hf Hf Hf O O O O O O O Hf Hf Hf O O O O O Hf Hf O O O O Hf O Hf O O O Hf O Hf Hf O Hf O O Hf O O O O Hf Hf Hf O Hf O O O O O Hf O Hf O O O O O Pb Ti Pb O O O Pb O Pb Ti Ti O O O O O O Ti", "tags": "11010011101110000100101101000010011000100000001101111100010111110011101111111111112121212122211211222122222122221212212212121221212111212111122211111111111111111111", "positions_angstrom": [[1.002, 6.152, 14.731], [5.709, 7.475, 9.364], [6.332, 1.3, 5.033], [1.748, 3.316, 11.092], [5.314, 8.679, 8.24], [4.929, 1.329, 5.886], [4.314, 0.852, 14.646], [8.684, 3.823, 10.352], [3.623, 0.344, 11.225], [9.841, 3.925, 6.76], [5.867, 3.43, 15.68], [7.909, 10.165, 12.952], [10.062, 4.676, 10.454], [1.359, 10.039, 5.279], [8.41, 9.022, 7.227], [3.289, 8.158, 5.46], [5.456, 6.79, 6.256], [7.586, 4.389, 11.396], [3.045, 9.826, 7.472], [9.927, 9.384, 6.798], [4.419, 6.58, 9.847], [8.284, 3.799, 7.221], [5.964, 4.881, 13.41], [8.15, 8.661, 13.53], [10.483, 0.13, 5.924], [8.784, 7.302, 14.125], [7.74, 1.018, 5.807], [6.879, 6.454, 6.95], [4.402, 2.863, 5.966], [0.426, 1.409, 6.795], [1.978, 0.56, 11.191], [3.821, 6.833, 6.239], [3.861, 0.31, 5.196], [7.889, 1.881, 17.737], [0.354, 5.248, 15.975], [8.003, 7.577, 6.622], [0.567, 2.962, 7.186], [3.082, 6.84, 7.717], [2.194, 2.07, 11.949], [7.867, 2.301, 6.794], [8.279, 9.181, 8.819], [9.19, 0.723, 5.053], [6.716, 6.516, 8.57], [3.444, 5.372, 5.612], [4.472, 10.071, 8.246], [1.948, 3.514, 6.612], [6.397, 0.11, 13.301], [4.268, 0.015, 9.788], [2.856, 9.693, 5.842], [10.44, 7.268, 14.09], [8.86, 2.244, 10.599], [3.356, 5.776, 8.885], [6.664, 7.997, 10.554], [7.528, 4.731, 12.992], [8.104, 3.951, 8.813], [0.556, 2.949, 8.804], [3.469, 4.04, 6.562], [8.39, 7.149, 15.668], [7.447, 10.14, 6.589], [8.265, 6.144, 13.156], [5.152, 4.654, 14.79], [3.848, 1.876, 11.785], [0.967, 4.077, 9.935], [3.758, 3.837, 14.616], [3.98, 4.497, 8.067], [5.157, 0.792, 7.42], [1.958, 5.302, 9.524], [7.765, 10.11, 11.246], [4.919, 10.119, 13.755], [7.414, 4.981, 6.526], [8.16, 8.714, 10.423], [9.52, 8.224, 11.033], [7.891, 3.027, 15.854], [1.738, 5.494, 19.318], [7.646, 1.858, 19.764], [2.656, 7.698, 20.283], [9.176, 7.821, 20.37], [9.268, 0.437, 13.204], [8.223, 3.655, 13.967], [8.155, 9.692, 17.491], [9.662, 5.736, 19.081], [2.247, 2.505, 16.132], [2.324, 9.376, 23.959], [7.634, 7.075, 18.355], [2.322, 2.692, 22.433], [3.815, 5.732, 19.916], [5.822, 7.94, 22.439], [7.735, 9.018, 19.4], [4.072, 6.537, 21.953], [5.779, 2.476, 20.364], [9.324, 9.372, 23.964], [7.572, 9.059, 22.146], [2.322, 1.316, 23.906], [9.611, 2.354, 20.333], [3.79, 3.917, 18.977], [4.074, 0.026, 23.53], [4.182, 8.788, 19.137], [0.891, 3.226, 14.833], [2.323, 6.566, 23.908], [0.573, 9.059, 22.143], [0.575, 6.538, 21.952], [0.853, 9.268, 19.348], [0.572, 3.809, 22.14], [5.822, 2.692, 22.433], [7.574, 0.025, 23.532], [2.32, 4.124, 23.96], [7.571, 6.539, 21.952], [5.736, 5.475, 20.121], [4.071, 1.288, 21.949], [7.573, 5.276, 23.532], [0.575, 1.287, 21.948], [9.323, 2.691, 22.433], [8.418, 4.675, 16.868], [5.824, 4.12, 23.962], [6.421, 0.191, 19.184], [4.072, 5.276, 23.534], [7.574, 1.287, 21.949], [4.039, 7.726, 16.105], [0.573, 5.275, 23.531], [9.323, 6.562, 23.906], [0.414, 0.681, 19.934], [4.073, 3.81, 22.145], [5.248, 9.056, 17.335], [9.323, 7.941, 22.437], [7.548, 0.889, 15.592], [4.076, 9.062, 22.142], [9.323, 1.311, 23.902], [7.914, 3.885, 19.432], [2.324, 7.942, 22.436], [3.998, 1.954, 19.54], [0.574, 0.026, 23.529], [5.869, 8.297, 20.226], [7.631, 5.731, 19.943], [2.624, 8.93, 17.16], [5.822, 9.37, 23.967], [4.816, 8.793, 14.625], [9.323, 4.122, 23.96], [2.089, 2.154, 20.232], [6.348, 0.279, 17.165], [8.944, 0.025, 20.002], [0.595, 7.146, 19.656], [5.824, 1.31, 23.9], [7.573, 3.81, 22.143], [5.82, 6.561, 23.908], [10.415, 9.755, 15.842], [4.981, 6.008, 15.628], [10.243, 3.7, 18.568], [0.893, 9.278, 17.422], [2.637, 4.923, 17.231], [4.092, 9.814, 12.358], [0.158, 0.687, 17.88], [2.33, 6.957, 15.216], [7.193, 1.256, 9.765], [4.728, 1.649, 17.376], [0.345, 9.441, 12.577], [4.032, 2.276, 15.72], [9.302, 0.475, 16.499], [1.207, 4.895, 13.724], [3.473, 0.047, 19.343], [1.496, 2.028, 13.372], [0.111, 7.566, 17.634], [4.007, 6.829, 18.191], [9.842, 2.28, 15.738], [8.97, 6.386, 17.216]]}, "structure_after_r2SCAN": {"cell_angstrom": [10.5, 10.5, 29.0], "elements": "Si Si O O O Si O Si Si O O Si O O Si O O O O O O Si O O Si Si Si Si O O O Si O O O O Si O Si O O O O O Si O O O Si O O Si O Si O O Si O O O Si O Si O O O O O Si O Si O Hf O Hf O O O O O O O O O Hf Hf Hf Hf O O O O O O O Hf Hf Hf O O O O O Hf Hf O O O O Hf O Hf O O O Hf O Hf Hf O Hf O O Hf O O O O Hf Hf Hf O Hf O O O O O Hf O Hf O O O O O Pb Ti Pb O O O Pb O Pb Ti Ti O O O O O O Ti", "tags": "11010011101110000100101101000010011000100000001101111100010111110011101111111111112121212122211211222122222122221212212212121221212111212111122211111111111111111111", "positions_angstrom": [[0.872, 5.999, 14.636], [5.709, 7.476, 9.368], [6.332, 1.3, 5.033], [1.68, 3.266, 11.111], [5.314, 8.679, 8.24], [4.929, 1.329, 5.886], [4.224, 0.656, 14.629], [8.654, 3.845, 10.359], [3.529, 0.29, 11.208], [9.841, 3.925, 6.76], [5.686, 3.269, 15.585], [7.837, 10.07, 12.965], [10.036, 4.689, 10.453], [1.359, 10.039, 5.279], [8.41, 9.022, 7.227], [3.289, 8.158, 5.46], [5.456, 6.79, 6.256], [7.47, 4.372, 11.327], [3.045, 9.826, 7.472], [9.927, 9.384, 6.798], [4.417, 6.579, 9.842], [8.284, 3.799, 7.221], [5.698, 4.672, 13.274], [8.044, 8.544, 13.464], [10.483, 0.13, 5.924], [8.629, 7.178, 14.098], [7.74, 1.018, 5.807], [6.879, 6.454, 6.95], [4.402, 2.863, 5.966], [0.426, 1.409, 6.795], [1.889, 0.502, 11.144], [3.821, 6.833, 6.239], [3.861, 0.31, 5.196], [7.76, 1.744, 17.643], [0.247, 5.104, 15.899], [8.003, 7.577, 6.622], [0.567, 2.962, 7.186], [3.082, 6.84, 7.717], [2.091, 1.992, 11.948], [7.867, 2.301, 6.794], [8.279, 9.181, 8.819], [9.19, 0.723, 5.053], [6.716, 6.516, 8.57], [3.444, 5.372, 5.612], [4.472, 10.071, 8.246], [1.948, 3.514, 6.612], [6.294, -0.012, 13.214], [4.224, 0.015, 9.777], [2.856, 9.693, 5.842], [10.277, 7.083, 13.981], [8.853, 2.269, 10.628], [3.35, 5.771, 8.894], [6.658, 8.008, 10.55], [7.288, 4.605, 12.937], [8.104, 3.951, 8.813], [0.556, 2.949, 8.804], [3.469, 4.04, 6.562], [8.296, 7.102, 15.653], [7.447, 10.14, 6.589], [7.978, 6.02, 13.22], [4.925, 4.457, 14.686], [3.75, 1.806, 11.804], [0.941, 4.065, 9.957], [3.529, 3.634, 14.57], [3.98, 4.497, 8.067], [5.157, 0.792, 7.42], [1.964, 5.274, 9.544], [7.786, 10.103, 11.243], [4.833, 9.961, 13.698], [7.414, 4.981, 6.526], [8.164, 8.71, 10.414], [9.504, 8.188, 11.036], [7.741, 2.882, 15.769], [1.644, 5.336, 19.237], [7.554, 1.69, 19.678], [2.573, 7.531, 20.206], [9.087, 7.624, 20.296], [9.192, 0.328, 13.267], [7.956, 3.47, 13.856], [8.083, 9.558, 17.421], [9.573, 5.572, 18.965], [2.146, 2.28, 16.159], [2.232, 9.177, 23.889], [7.537, 6.914, 18.288], [2.23, 2.493, 22.364], [3.736, 5.566, 19.854], [5.73, 7.742, 22.369], [7.657, 8.852, 19.33], [3.98, 6.338, 21.883], [5.693, 2.286, 20.289], [9.232, 9.173, 23.894], [7.48, 8.86, 22.076], [2.23, 1.117, 23.836], [9.53, 2.18, 20.25], [3.686, 3.748, 18.896], [3.982, -0.172, 23.461], [4.105, 8.618, 19.074], [0.84, 3.103, 14.848], [2.231, 6.367, 23.839], [0.481, 8.86, 22.073], [0.484, 6.34, 21.882], [0.775, 9.104, 19.265], [0.48, 3.61, 22.071], [5.731, 2.494, 22.364], [7.482, -0.174, 23.462], [2.228, 3.925, 23.89], [7.479, 6.34, 21.883], [5.649, 5.301, 19.995], [3.98, 1.089, 21.88], [7.481, 5.077, 23.462], [0.483, 1.088, 21.878], [9.231, 2.493, 22.363], [8.271, 4.54, 16.746], [5.732, 3.922, 23.893], [6.344, 0.005, 19.099], [3.98, 5.077, 23.464], [7.482, 1.089, 21.879], [3.915, 7.568, 16.013], [0.482, 5.076, 23.461], [9.231, 6.364, 23.836], [0.331, 0.51, 19.861], [3.981, 3.611, 22.076], [5.126, 8.897, 17.248], [9.231, 7.743, 22.368], [7.445, 0.729, 15.508], [3.984, 8.863, 22.072], [9.231, 1.113, 23.832], [7.845, 3.722, 19.369], [2.232, 7.743, 22.366], [3.906, 1.784, 19.474], [0.482, -0.172, 23.46], [5.782, 8.128, 20.159], [7.541, 5.562, 19.878], [2.499, 8.778, 17.036], [5.73, 9.171, 23.898], [4.75, 8.606, 14.524], [9.232, 3.923, 23.891], [2.0, 1.968, 20.161], [6.26, 0.094, 17.092], [8.864, -0.154, 19.933], [0.501, 6.994, 19.574], [5.732, 1.111, 23.831], [7.482, 3.611, 22.074], [5.728, 6.362, 23.839], [10.335, 9.617, 15.737], [4.793, 5.821, 15.516], [10.153, 3.516, 18.484], [0.782, 9.122, 17.333], [2.549, 4.792, 17.192], [3.986, 9.714, 12.301], [0.032, 0.529, 17.806], [2.19, 6.831, 15.094], [7.079, 1.332, 9.976], [4.663, 1.483, 17.335], [0.292, 9.335, 12.693], [3.915, 2.08, 15.715], [9.209, 0.336, 16.4], [1.078, 4.734, 13.641], [3.393, -0.118, 19.22], [1.38, 1.889, 13.358], [0.012, 7.419, 17.562], [3.9, 6.682, 18.101], [9.727, 2.178, 15.651], [8.862, 6.225, 17.153]]}, "run_times": ["melt and quench of 2 cells with the learned potential PET-MAD, 64 runs (164 atoms): 3,334 to 6,077 s each on 4 vCPUs (AMD EPYC).", "r²SCAN relaxation, 127 runs (164 atoms): 115 to 1,108 s each on 16 vCPUs (AMD EPYC, Intel Xeon).", "HSE06 single point, 4 runs (164 atoms): 477 to 693 s each on 16 vCPUs (AMD EPYC)."]}